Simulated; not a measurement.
{"formula": "Mg4MnS5", "space_group": "C2/m", "property": "altermagnetism and spin splitting", "method": {"name": "r²SCAN", "program": "dft", "known_error": "Its classing of a given order agreed with a second analysis for all 137 antiferromagnets in our tests, so it is as sure as the calculated order and structure."}, "notes": ["These values belong to the calculated collinear order, which may well not be the real one, and another order would have others.", "In the calculated order, spins are opposed in half of the Mn–Mn pairs at 3.68 Å. The real crystal's pattern can be another.", "The remaining notes are on the crystal's structure and ground state.", "A non-collinear magnetic order, of which none was calculated, may be lower.", "r²SCAN can choose the wrong magnetic order, or give one to a crystal that really has none."], "caution": "The crystal's structure or ground state is in some doubt; see the notes after the results.", "structure": {"cell": {"a": 12.201, "b": 3.679, "c": 9.012, "beta": 119.5}, "sites": [["Mg", "4i", 0.2004, 0, 0.7999], ["Mg", "4i", 0.4005, 0, 0.6008], ["Mn", "2a", 0, 0, 0], ["S", "2c", 0, 0, 0.5], ["S", "4i", 0.1999, 0, 0.3], ["S", "4i", 0.4, 0, 0.0999]], "relaxed_in": "r²SCAN", "starting_structure": "a calculated one from the Alexandria database"}, "values": {"is_altermagnet": false, "largest_spin_moment_within_a_sphere_μB": 4.39}, "ground_state": {"method": "r²SCAN", "program": "dft", "energy_above_hull_meV_per_atom": 15, "magnetic_order": "antiferromagnetic"}, "notes_on_the_results": {"notes": ["It isn't an altermagnet, since a translation takes one spin's atoms to the other's, which makes the two spins' bands the same at every k-point. None of the orders that were searched is one.", "The remaining notes are on the crystal's structure and ground state.", "Without a U, the gap in r²SCAN of a compound with moments on an open d shell can be several times too narrow."]}}